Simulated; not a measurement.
{"material": "monolayer PtTe₂ on Pb(100)", "family": "contacts to monolayer semiconductors", "design": {"channel": "1T-PtTe2", "contact": "Pb", "face": "(100)"}, "system": "monolayer PtTe₂ on Pb(100)", "channel": "PtTe₂", "contact": "Pb", "contact_structure": "fcc", "contact_face": "(100)", "method": "One unstrained sheet on a slab of the contact, relaxed in r²SCAN+rVV10 by our DFT code, with 0.1 eV of Gaussian smearing, from a structure that the learned potential PET-MAD had chosen and relaxed. The free sheet's HSE06 band edges, with spin–orbit shifts from r²SCAN in VASP, are placed by the electrostatic potential at the sheet's innermost atoms. The values are the cells' weighted mean.", "check_against_measurements": {"summary": "Against published spectra of 18 monolayers on clean conductors (such as those of Bruix et al.), hole barriers were 0.20 eV off (root mean square, and 0.64 at worst), and the change from one channel to another 0.13 eV off, while three monolayer transistors' electron barriers (Xing et al. and Liu et al.) were 0.16 to 0.63 eV under the calculated ones. The change from one contact to another is much less sure: in those spectra it was 0.23 eV off, no better than predicting no change (0.20), and in devices, mostly of thicker flakes that were calculated as one sheet, it was 0.34 eV off against 0.42, a gain that rests on one laboratory's series, with only 5 of 14 large calculated changes measured at half their size or more. One more measured contact gave no result, as its relaxation didn't settle. A later comparison, with one spectrum each of MoSSe, WSSe, PtTe₂, phosphorene, arsenene and PbI₂ (such as that of Sakano et al.), was worse: their hole barriers were 0.38 eV off (0.73 for phosphorene), and a change of channel 0.41 eV, against 0.73 for predicting none. Beyond those, only the dichalcogenides of Mo and W, PtSe₂, InSe and GaSe were compared. The other properties, the metallic compounds and most of the other contacts weren't.", "properties": {"electron barrier": {"bar": "missed, with an error of 0.23 eV in a change of contact in spectra, against 0.20 for predicting no change, though it met the bar in devices and, over all the spectra, for a change of channel", "least_change_taken_as_resolved": "0.45 eV"}, "hole barrier": {"bar": "missed, with an error of 0.23 eV in a change of contact in spectra, against 0.20 for predicting no change, though it met the bar in devices and, over all the spectra, for a change of channel", "least_change_taken_as_resolved": "0.45 eV"}}, "failed": {"a barrier's change between two contacts, against spectra": "an error in a change of 0.23 eV, against a bar of 0.40 and 0.20 for predicting no change, though it beat that against devices"}}, "limits": "This is an ideal, clean and static contact to an undoped sheet, unlike a metal that is evaporated straight onto one. The free sheet's edges are moved rigidly, which leaves out the contact's screening of the gap and the mixing of their states. Barriers read from transistors can be far lower. Only pure Fe, Co and Ni have spin, and no charge density wave is looked for, though a contact's free top layer can relax into one. The sheet can shift one thin slab's work function by up to about 0.3 eV.", "caution": "Some of these results are doubtful; see the notes after them.", "definitions": "The electron barrier is the sheet's conduction edge less the Fermi level, and the hole barrier the Fermi level less its valence edge. The spacing is between the two facing planes of atoms. The work of separation parts the two without letting either relax.", "free_sheet": {"structure": "1T", "lattice_A": [3.959, 3.959], "ionisation_energy_eV": 4.578, "electron_affinity_eV": 3.926}, "values": {"electron_barrier_eV": 0.689, "hole_barrier_eV": -0.038, "work_function_of_slab_underside_eV": 3.943, "vacuum_level_change_on_adding_sheet_eV": 0.582, "rigid_work_of_separation_J_per_m2": 0.524, "spacing_between_outer_planes_A": 2.881}, "cells": [{"contact_thickness": "4 planes", "contact_strains": [0.017, -0.0213], "area_A2": 122.14, "weight": 0.5, "values": {"electron_barrier_eV": 0.667, "hole_barrier_eV": -0.016, "work_function_of_slab_underside_eV": 3.934, "vacuum_level_change_on_adding_sheet_eV": 0.571, "rigid_work_of_separation_J_per_m2": 0.496, "spacing_between_outer_planes_A": 2.861}, "largest_force_eV_per_A": 0.019, "structure_from_learned_potential": {"cell_A": [[0.0, 6.856, 0.0], [-17.814, -3.428, 0.0], [0.0, 0.0, 27.333]], "symbols": ["Te", "Pt", "Te", "Te", "Pt", "Te", "Te", "Pt", "Te", "Te", "Pt", "Te", "Te", "Pt", "Te", "Te", "Pt", "Te", "Te", "Pt", "Te", "Te", "Pt", "Te", "Te", "Pt", "Te", "Pb", "Pb", "Pb", "Pb", "Pb", "Pb", "Pb", "Pb", "Pb", "Pb", "Pb", "Pb", "Pb", "Pb", "Pb", "Pb", "Pb", "Pb", "Pb", "Pb", "Pb", "Pb", "Pb", "Pb", "Pb", "Pb", "Pb", "Pb", "Pb", "Pb", "Pb", "Pb", "Pb", "Pb", "Pb", "Pb", "Pb", "Pb", "Pb", "Pb"], "positions_A": [[-28.837, 0.408, 20.319], [-28.831, 2.696, 18.9], [-26.852, 1.555, 17.445], [-24.873, 0.408, 20.318], [-24.875, 2.696, 18.901], [-22.894, 1.555, 17.447], [-26.852, 3.84, 20.332], [-26.856, 6.128, 18.893], [-24.871, 4.985, 17.477], [-20.909, 0.409, 20.324], [-20.919, 2.696, 18.901], [-18.939, 1.554, 17.456], [-22.897, 3.84, 20.333], [-22.89, 6.128, 18.895], [-20.907, 4.985, 17.474], [-16.948, 0.41, 20.329], [-16.964, 2.697, 18.898], [-14.983, 1.556, 17.464], [-18.941, 3.838, 20.332], [-18.929, 6.126, 18.9], [-16.953, 4.984, 17.462], [-12.994, 0.411, 20.331], [-13.006, 2.698, 18.895], [-11.024, 1.557, 17.473], [-14.985, 3.838, 20.325], [-14.973, 6.125, 18.898], [-12.996, 4.983, 17.451], [-0.042, 0.018, 14.495], [-3.586, 0.006, 14.484], [-7.126, -0.001, 14.476], [-10.667, 0.002, 14.481], [-14.204, 0.013, 14.494], [0.053, 3.452, 14.518], [-3.528, 3.46, 14.519], [-7.122, 3.465, 14.522], [-10.71, 3.463, 14.519], [-14.294, 3.456, 14.514], [-16.032, 1.714, 12.109], [-1.781, 5.142, 12.109], [-5.344, 5.142, 12.109], [-8.907, -1.714, 12.109], [-12.47, -1.714, 12.109], [-16.032, -1.714, 12.109], [-1.781, 1.714, 12.109], [-5.344, 1.714, 12.109], [-8.907, 1.714, 12.109], [-12.47, 1.714, 12.109], [-14.251, 0.0, 9.352], [0.0, 3.428, 9.352], [-3.563, 3.428, 9.352], [-7.126, 3.428, 9.352], [-10.688, 3.428, 9.352], [-14.251, 3.428, 9.352], [0.0, 0.0, 9.352], [-3.563, 0.0, 9.352], [-7.126, 0.0, 9.352], [-10.688, 0.0, 9.352], [-12.47, -1.714, 7.0], [-16.032, -1.714, 7.0], [-1.781, 1.714, 7.0], [-5.344, 1.714, 7.0], [-8.907, 1.714, 7.0], [-12.47, 1.714, 7.0], [-16.032, 1.714, 7.0], [-1.781, 5.142, 7.0], [-5.344, 5.142, 7.0], [-8.907, -1.714, 7.0]]}, "structure_after_dft": {"cell_A": [[0.0, 6.856, 0.0], [-17.814, -3.428, 0.0], [0.0, 0.0, 27.333]], "symbols": ["Te", "Pt", "Te", "Te", "Pt", "Te", "Te", "Pt", "Te", "Te", "Pt", "Te", "Te", "Pt", "Te", "Te", "Pt", "Te", "Te", "Pt", "Te", "Te", "Pt", "Te", "Te", "Pt", "Te", "Pb", "Pb", "Pb", "Pb", "Pb", "Pb", "Pb", "Pb", "Pb", "Pb", "Pb", "Pb", "Pb", "Pb", "Pb", "Pb", "Pb", "Pb", "Pb", "Pb", "Pb", "Pb", "Pb", "Pb", "Pb", "Pb", "Pb", "Pb", "Pb", "Pb", "Pb", "Pb", "Pb", "Pb", "Pb", "Pb", "Pb", "Pb", "Pb", "Pb"], "positions_A": [[-28.846, 0.489, 20.172], [-28.83, 2.772, 18.762], [-26.855, 1.635, 17.32], [-24.878, 0.488, 20.171], [-24.881, 2.771, 18.764], [-22.908, 1.635, 17.323], [-26.856, 3.914, 20.187], [-26.862, 6.209, 18.76], [-24.877, 5.068, 17.376], [-20.91, 0.489, 20.175], [-20.932, 2.774, 18.765], [-18.959, 1.638, 17.338], [-22.908, 3.914, 20.187], [-22.893, 6.209, 18.761], [-20.908, 5.069, 17.368], [-16.947, 0.489, 20.18], [-16.977, 2.778, 18.763], [-15.002, 1.641, 17.357], [-18.955, 3.916, 20.183], [-18.928, 6.208, 18.762], [-16.946, 5.069, 17.35], [-12.992, 0.487, 20.184], [-13.016, 2.78, 18.762], [-11.036, 1.641, 17.372], [-14.997, 3.918, 20.177], [-14.969, 6.204, 18.762], [-12.991, 5.066, 17.331], [-0.053, 0.019, 14.474], [-3.604, 0.009, 14.457], [-7.14, 0.009, 14.448], [-10.671, 0.011, 14.456], [-14.204, 0.025, 14.476], [0.067, 3.481, 14.501], [-3.5, 3.511, 14.522], [-7.1, 3.523, 14.529], [-10.709, 3.507, 14.516], [-14.298, 3.475, 14.493], [-16.032, 1.714, 12.151], [-1.781, 5.142, 12.151], [-5.344, 5.142, 12.151], [-8.907, -1.714, 12.151], [-12.47, -1.714, 12.151], [-16.032, -1.714, 12.151], [-1.781, 1.714, 12.151], [-5.344, 1.714, 12.151], [-8.907, 1.714, 12.151], [-12.47, 1.714, 12.151], [-14.251, 0.0, 9.468], [0.0, 3.428, 9.468], [-3.563, 3.428, 9.468], [-7.126, 3.428, 9.468], [-10.688, 3.428, 9.468], [-14.251, 3.428, 9.468], [0.0, 0.0, 9.468], [-3.563, 0.0, 9.468], [-7.126, 0.0, 9.468], [-10.688, 0.0, 9.468], [-12.47, -1.714, 7.194], [-16.032, -1.714, 7.194], [-1.781, 1.714, 7.194], [-5.344, 1.714, 7.194], [-8.907, 1.714, 7.194], [-12.47, 1.714, 7.194], [-16.032, 1.714, 7.194], [-1.781, 5.142, 7.194], [-5.344, 5.142, 7.194], [-8.907, -1.714, 7.194]]}}, {"contact_thickness": "5 planes", "contact_strains": [0.017, -0.0213], "area_A2": 122.14, "weight": 0.5, "values": {"electron_barrier_eV": 0.71, "hole_barrier_eV": -0.059, "work_function_of_slab_underside_eV": 3.951, "vacuum_level_change_on_adding_sheet_eV": 0.594, "rigid_work_of_separation_J_per_m2": 0.551, "spacing_between_outer_planes_A": 2.9}, "largest_force_eV_per_A": 0.015, "structure_from_learned_potential": {"cell_A": [[0.0, 6.856, 0.0], [-17.814, -3.428, 0.0], [0.0, 0.0, 29.785]], "symbols": ["Te", "Pt", "Te", "Te", "Pt", "Te", "Te", "Pt", "Te", "Te", "Pt", "Te", "Te", "Pt", "Te", "Te", "Pt", "Te", "Te", "Pt", "Te", "Te", "Pt", "Te", "Te", "Pt", "Te", "Pb", "Pb", "Pb", "Pb", "Pb", "Pb", "Pb", "Pb", "Pb", "Pb", "Pb", "Pb", "Pb", "Pb", "Pb", "Pb", "Pb", "Pb", "Pb", "Pb", "Pb", "Pb", "Pb", "Pb", "Pb", "Pb", "Pb", "Pb", "Pb", "Pb", "Pb", "Pb", "Pb", "Pb", "Pb", "Pb", "Pb", "Pb", "Pb", "Pb", "Pb", "Pb", "Pb", "Pb", "Pb", "Pb", "Pb", "Pb", "Pb", "Pb"], "positions_A": [[-22.768, 3.746, 22.782], [-22.756, 6.036, 21.347], [-20.777, 4.899, 19.917], [-18.813, 3.745, 22.785], [-18.796, 6.034, 21.356], [-16.826, 4.892, 19.906], [-20.777, 7.177, 22.777], [-20.789, 9.462, 21.349], [-18.802, 8.32, 19.906], [-14.851, 3.748, 22.775], [-14.84, 6.034, 21.348], [-12.867, 4.888, 19.888], [-16.814, 7.174, 22.785], [-16.834, 9.462, 21.354], [-14.85, 8.327, 19.915], [-10.89, 3.746, 22.768], [-10.885, 6.032, 21.346], [-8.906, 4.884, 19.884], [-12.86, 7.174, 22.781], [-12.874, 9.463, 21.345], [-10.887, 8.327, 19.92], [-6.925, 3.746, 22.769], [-6.93, 6.032, 21.347], [-4.946, 4.888, 19.889], [-8.907, 7.172, 22.782], [-8.908, 9.463, 21.346], [-6.924, 8.327, 19.921], [-0.104, 0.027, 17.038], [-3.641, 0.03, 17.018], [-7.146, 0.014, 16.997], [-10.648, 0.014, 16.999], [-14.154, 0.027, 17.023], [0.12, 3.453, 17.046], [-3.464, 3.475, 17.049], [-7.092, 3.476, 17.05], [-10.719, 3.478, 17.049], [-14.341, 3.476, 17.044], [-16.032, 1.714, 14.545], [-1.781, 5.142, 14.545], [-5.344, 5.142, 14.545], [-8.907, -1.714, 14.545], [-12.47, -1.714, 14.545], [-16.032, -1.714, 14.545], [-1.781, 1.714, 14.545], [-5.344, 1.714, 14.545], [-8.907, 1.714, 14.545], [-12.47, 1.714, 14.545], [-14.251, 0.0, 12.023], [0.0, 3.428, 12.023], [-3.563, 3.428, 12.023], [-7.126, 3.428, 12.023], [-10.688, 3.428, 12.023], [-14.251, 3.428, 12.023], [0.0, 0.0, 12.023], [-3.563, 0.0, 12.023], [-7.126, 0.0, 12.023], [-10.688, 0.0, 12.023], [-12.47, -1.714, 9.378], [-16.032, -1.714, 9.378], [-1.781, 1.714, 9.378], [-5.344, 1.714, 9.378], [-8.907, 1.714, 9.378], [-12.47, 1.714, 9.378], [-16.032, 1.714, 9.378], [-1.781, 5.142, 9.378], [-5.344, 5.142, 9.378], [-8.907, -1.714, 9.378], [-10.688, 3.428, 7.0], [-14.251, 3.428, 7.0], [0.0, 0.0, 7.0], [-3.563, 0.0, 7.0], [-7.126, 0.0, 7.0], [-10.688, 0.0, 7.0], [-14.251, 0.0, 7.0], [0.0, 3.428, 7.0], [-3.563, 3.428, 7.0], [-7.126, 3.428, 7.0]]}, "structure_after_dft": {"cell_A": [[0.0, 6.856, 0.0], [-17.814, -3.428, 0.0], [0.0, 0.0, 29.785]], "symbols": ["Te", "Pt", "Te", "Te", "Pt", "Te", "Te", "Pt", "Te", "Te", "Pt", "Te", "Te", "Pt", "Te", "Te", "Pt", "Te", "Te", "Pt", "Te", "Te", "Pt", "Te", "Te", "Pt", "Te", "Pb", "Pb", "Pb", "Pb", "Pb", "Pb", "Pb", "Pb", "Pb", "Pb", "Pb", "Pb", "Pb", "Pb", "Pb", "Pb", "Pb", "Pb", "Pb", "Pb", "Pb", "Pb", "Pb", "Pb", "Pb", "Pb", "Pb", "Pb", "Pb", "Pb", "Pb", "Pb", "Pb", "Pb", "Pb", "Pb", "Pb", "Pb", "Pb", "Pb", "Pb", "Pb", "Pb", "Pb", "Pb", "Pb", "Pb", "Pb", "Pb", "Pb"], "positions_A": [[-22.774, 3.763, 22.716], [-22.763, 6.054, 21.298], [-20.779, 4.92, 19.889], [-18.82, 3.766, 22.711], [-18.8, 6.052, 21.295], [-16.819, 4.914, 19.871], [-20.783, 7.196, 22.707], [-20.801, 9.48, 21.296], [-18.827, 8.344, 19.872], [-14.862, 3.768, 22.707], [-14.844, 6.051, 21.294], [-12.864, 4.908, 19.858], [-16.824, 7.192, 22.71], [-16.844, 9.481, 21.297], [-14.866, 8.349, 19.889], [-10.898, 3.769, 22.707], [-10.891, 6.051, 21.297], [-8.915, 4.906, 19.854], [-12.871, 7.19, 22.714], [-12.882, 9.481, 21.299], [-10.899, 8.352, 19.902], [-6.933, 3.769, 22.707], [-6.94, 6.052, 21.298], [-4.967, 4.909, 19.859], [-8.916, 7.19, 22.717], [-8.915, 9.482, 21.3], [-6.931, 8.352, 19.902], [-0.09, -0.01, 16.974], [-3.637, -0.009, 16.949], [-7.157, -0.014, 16.935], [-10.662, -0.01, 16.937], [-14.176, -0.01, 16.954], [0.098, 3.424, 16.98], [-3.483, 3.459, 17.003], [-7.09, 3.475, 17.021], [-10.711, 3.477, 17.019], [-14.318, 3.451, 16.998], [-16.032, 1.714, 14.577], [-1.781, 5.142, 14.577], [-5.344, 5.142, 14.577], [-8.907, -1.714, 14.577], [-12.47, -1.714, 14.577], [-16.032, -1.714, 14.577], [-1.781, 1.714, 14.577], [-5.344, 1.714, 14.577], [-8.907, 1.714, 14.577], [-12.47, 1.714, 14.577], [-14.251, 0.0, 12.047], [0.0, 3.428, 12.047], [-3.563, 3.428, 12.047], [-7.126, 3.428, 12.047], [-10.688, 3.428, 12.047], [-14.251, 3.428, 12.047], [0.0, 0.0, 12.047], [-3.563, 0.0, 12.047], [-7.126, 0.0, 12.047], [-10.688, 0.0, 12.047], [-12.47, -1.714, 9.403], [-16.032, -1.714, 9.403], [-1.781, 1.714, 9.403], [-5.344, 1.714, 9.403], [-8.907, 1.714, 9.403], [-12.47, 1.714, 9.403], [-16.032, 1.714, 9.403], [-1.781, 5.142, 9.403], [-5.344, 5.142, 9.403], [-8.907, -1.714, 9.403], [-10.688, 3.428, 7.084], [-14.251, 3.428, 7.084], [0.0, 0.0, 7.084], [-3.563, 0.0, 7.084], [-7.126, 0.0, 7.084], [-10.688, 0.0, 7.084], [-14.251, 0.0, 7.084], [0.0, 3.428, 7.084], [-3.563, 3.428, 7.084], [-7.126, 3.428, 7.084]]}}], "notes_on_the_results": {"known_limit": "For monolayer PtTe₂ on Pb(100), the barriers depend on where in the sheet its HSE06 edges are lined up. If r²SCAN+rVV10's potential is read at the face that is away from the contact, in place of the innermost atoms, the electron barrier is about 0.13 eV lower, and the hole barrier as much higher, which is 20% of the sheet's gap. Which reading is the better is untested here, so that is an uncertainty, and not a correction. Both come from the same runs of our DFT code, and differ because the contact doesn't shift the potential evenly through the sheet."}, "run_times": ["starting structure from the learned potential PET-MAD, 2 runs (67 to 77 atoms): 31 to 49 s each on 16 vCPUs (AMD EPYC, Intel Xeon).", "r²SCAN+rVV10 relaxation in our DFT code, 2 runs (67 to 77 atoms): 698 to 1,079 s each on 16 vCPUs (AMD EPYC, Intel Xeon).", "r²SCAN+rVV10 single point in our DFT code (67 atoms): 143 s on 16 vCPUs (AMD EPYC).", "r²SCAN+rVV10 single points on the whole and its two parts in our DFT code, 2 runs (67 to 77 atoms): 209 to 408 s each on 16 vCPUs (AMD EPYC, Intel Xeon).", "r²SCAN+rVV10 single point in our DFT code (77 atoms): 101 s on 60 vCPUs (Intel Xeon)."]}